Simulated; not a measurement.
{"formula": "Cu2MgSiSe3S", "space_group": "Cm", "property": "point defect", "of": {"defect": "Cu vacancy"}, "method": {"name": "r²SCAN supercell at one k-point, searched from several starting structures in PBEsol, corrected for its size, and set against HSE06's band edges", "program": "VASP 6.6.1, with our DFT code for the band edges and the permittivity, and pydefect 0.10.1 for the correction", "known_error": "This sort of defect wasn't checked systematically, but donors' levels deeper than 0.1 eV were 0.4 eV from measured ones on average, and anion vacancies' 0.6 eV; formation energies were 0.5 eV off for Schottky and Frenkel pairs, nearly all in halides, and a like calculation of neutral oxygen vacancies was 0.8 eV off."}, "notes": ["Charges from +1 to −1 were calculated, in a supercell of 48 atoms whose images lie 10.3 Å apart. There, at one mean-value k-point, away from Γ, VASP relaxed six defect structures with PBEsol, and then, with r²SCAN, the best at each charge that the defect held. A relaxation stops, often at its first step in the second functional, once it is predicted to gain under 4 meV more in the first or 8 meV in the second, and that gain is counted. One that runs out of steps may have up to 50 meV left. The size correction (after Kumagai and Oba) uses a static permittivity of 8.8 to 9.1 by axis.", "The remaining notes are on the crystal's structure and ground state.", "r²SCAN puts Cu's and Ag's filled d levels too high, so such a compound's gap is typically 0.6 to 1.1 eV too narrow, and can close."], "values": {"host_band_gap_eV": 2.22, "stable_charges": [0, -1], "transition_levels": [{"charges": "0/-1", "above_valence_band_eV": 0.14, "below_conduction_band_eV": 2.08, "kind": "shallow acceptor"}], "formation_energy_with_fermi_level_at_valence_band_top_eV": {"0": 1.03, "-1": 1.17}, "formation_energy_with_fermi_level_in_mid_gap_eV": 0.06, "growth_for_these_energies": {"favours_the_defect": "most", "chemical_potentials_from_elements_at_0_K_eV": {"Cu": 0.0}, "in_equilibrium_with": ["the phases into which the crystal would decompose, in its place", "elemental Cu"]}}, "structure": {"cell": {"a": 7.922, "b": 7.937, "c": 6.629, "beta": 126.18}, "sites": [["Cu", "4b", 0, 0.2359, 0], ["Mg", "2a", 0.4812, 0, 0.4739], ["Si", "2a", 0.9988, 0, 0.4828], ["Se", "2a", 0.6395, 0, 0.2252], ["Se", "4b", 0.1235, 0.2298, 0.7423], ["S", "2a", 0.0955, 0, 0.2384]], "relaxed_in": "r²SCAN", "starting_structure": "a calculated one from the Open Quantum Materials Database"}, "ground_state": {"method": "r²SCAN", "program": "our DFT code", "energy_above_hull_meV_per_atom": 20, "magnetic_order": "none"}, "notes_on_the_results": {"notes": ["Aligned by the mean electrostatic potential, HSE06's valence-band top lies 0.67 eV below r²SCAN's, and its conduction-band bottom 0.09 eV above r²SCAN's, whose gap is 1.46 eV with the supercell's settings. Unless it is said below, a deep level stays put while those edges move, so its depth changes by that edge's shift.", "The level (0/−1) is shallow: no deeper state of its hole was found by a search that began in PBEsol, and a hydrogen-like model with a calculated band mass of 0.85 free-electron masses binds it by roughly 0.14 eV.", "At a charge of −1, its nearest S (at first 2.27 Å away) moves about 0.05 Å inwards, and its 3 nearest Se (at first 2.42 Å away) move about 0.1 Å inwards.", "These energies put the crystal 20 meV per atom above its competing phases of other formulas, which is within the functional's error, so it is taken as level with them, which narrows the chemical potentials' range or fixes them.", "With the Fermi level less than 1.05 eV below the conduction-band bottom its energy is below zero, so it would form until it had pushed the Fermi level back."]}, "run_times": {"this_property": ["Our DFT code, r²SCAN single point (8 atoms, 60 k-points): 13 s on 4 vCPUs (AMD EPYC).", "Our DFT code, HSE06 single point with band energies (8 atoms, 100 k-points, bands at 3 k-points): 94 s on 16 vCPUs (AMD EPYC).", "Our DFT code, r²SCAN single point with band energies (8 atoms, 5×5×5 k-mesh, bands at 4 k-points): 16 s on 4 vCPUs (AMD EPYC).", "Our DFT code, r²SCAN DFPT Γ-point phonons, permittivity and Born charges with their ground state (8 atoms, 128 k-points, further k-points of its own for the field's response): 67 s on 16 vCPUs (AMD EPYC).", "pydefect, finite-size charge corrections, 5 runs: 2 to 3 s each on 4 vCPUs (AMD EPYC), summing to 11 s.", "Its runs, timed or not, include those on the perfect crystal, and any on an element, but not those behind its hull of competing phases."]}}